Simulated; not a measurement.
{"formula": "MnTi3O8", "space_group": "P6_3mc", "property": "electric field gradients and quadrupole couplings", "method": {"name": "r²SCAN+U (U = 1.7 eV on Mn and 1.4 eV on Ti)", "program": "dft", "known_error": "In our tests on 74 crystals, none a known magnet or with a U, 83 quadrupole couplings lay typically 10% from the measured ones, but small ones can be far off, and in four salts with nearly degenerate d orbitals Fe's Mössbauer splittings were mostly 1.6 to 3 times too large."}, "notes": ["The gradients are for atoms at rest. Vzz is the tensor's principal value of largest size. A coupling is the size of eQVzz/h, for the isotope's tabulated quadrupole moment Q (Stone, IAEA, INDC(NDS)-0833, 2021). A site's number counts its element's sites in the structure's order.", "The gradients are those of the magnetic state, whose order, uneven filling of the orbitals or slight distortion can give a site a gradient or an asymmetry that the structure's symmetry forbids. Where it makes a site's atoms differ, the largest is given. An NQR line leaves out the hyperfine field of that order, which would split it.", "The remaining notes are on the crystal's structure and ground state.", "In our tests on oxides, the gap in r²SCAN with a U missed measured ones by 0.5 eV on average, and was about as often too wide as too narrow.", "r²SCAN+U can choose the wrong magnetic order, or give one to a crystal that really has none."], "values": {"sites": {"Mn": {"Vzz_1e21_V_per_m2": -0.91, "asymmetry": 0.0, "Vzz_axis": "along c", "isotope": "55Mn", "quadrupole_coupling_size_MHz": 7.28, "highest_NQR_line_MHz": 2.18}, "Ti": {"Vzz_1e21_V_per_m2": 3.58, "asymmetry": 0.53, "isotope": "49Ti", "quadrupole_coupling_size_MHz": 21.4, "highest_NQR_line_MHz": 4.45}, "O1": {"Vzz_1e21_V_per_m2": 0.24, "asymmetry": 0.0, "isotope": "17O", "quadrupole_coupling_size_MHz": 0.15, "highest_NQR_line_MHz": 0.045}, "O2": {"Vzz_1e21_V_per_m2": -1.9, "asymmetry": 0.0, "isotope": "17O", "quadrupole_coupling_size_MHz": 1.17, "highest_NQR_line_MHz": 0.352}, "O3": {"Vzz_1e21_V_per_m2": 4.44, "asymmetry": 0.62, "isotope": "17O", "quadrupole_coupling_size_MHz": 2.75, "highest_NQR_line_MHz": 0.774}, "O4": {"Vzz_1e21_V_per_m2": 5.35, "asymmetry": 0.34, "isotope": "17O", "quadrupole_coupling_size_MHz": 3.31, "highest_NQR_line_MHz": 0.972}}}, "structure": {"cell": {"a": 5.908, "c": 8.728}, "sites": [["Mn", "2b", "1/3", "2/3", 0], ["Ti", "6c", 0.1667, 0.8333, 0.2766], ["O", "2a", 0, 0, 0.1702], ["O", "2b", "1/3", "2/3", 0.3876], ["O", "6c", 0.1738, 0.8262, 0.8774], ["O", "6c", 0.4726, 0.5274, 0.1381]], "relaxed_in": "r²SCAN+U (U = 1.7 eV on Mn and 1.4 eV on Ti)", "starting_structure": "a calculated one from the Alexandria database"}, "ground_state": {"method": "r²SCAN+U", "program": "dft", "energy_above_hull_meV_per_atom": 101, "magnetic_order": "ferromagnetic"}, "notes_on_the_results": {"notes": ["By Löwdin's projections, Mn's d orbitals hold 4.95 electrons, and dxy + dx²−y² − (dxz + dyz)/2 − dz² is 0.00, with z along the axis of Vzz. These counts move charge from anions to cations, so they compare only between sites with like neighbours, and to about 0.03 electron. A positive imbalance makes Vzz more positive, but uneven p orbitals, which aren't counted, often outweigh it."]}, "run_times": {"this_property": ["r²SCAN+U single point with electric field gradients (24 atoms, 240 k-points, spin-polarised): 28 s on 16 vCPUs (AMD EPYC).", "r²SCAN+U single point (24 atoms, 240 k-points, spin-polarised): 34 s on 16 vCPUs (AMD EPYC).", "Together these used 17 vCPU-minutes."]}}